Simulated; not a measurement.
{"formula": "Cs2ZrF6", "space_group": "P-3m1", "property": "point defect", "of": {"defect": "Er on Zr's site"}, "method": {"name": "HSE06 supercell at one k-point, with the atoms held where r²SCAN left them after a search in PBEsol, and corrected for its size, with the 4f electrons of Er held in the core, as many as Er³⁺ has", "program": "VASP 6.6.1, with our DFT code for the band gap and the permittivities, and pydefect 0.10.1 for the correction", "known_error": "This sort of defect wasn't checked systematically, but donors' levels deeper than 0.1 eV were 0.3 eV from measured ones on average, and anion vacancies' 0.5 eV; any level at which the 4f shell of Er gains or loses an electron is missing, and so is any charge that needs one; it binds localised holes less deeply than our study in r²SCAN, by up to 2 eV in the widest gaps."}, "notes": ["Charges from +1 to −1 were calculated, in a supercell of 54 atoms whose images lie 10.0 Å apart. There, at one mean-value k-point, away from Γ, VASP relaxed ten defect structures with PBEsol, and then, with r²SCAN, the best at each charge that the defect held. A relaxation stops, often at its first step in the second functional, once it is predicted to gain under 4 meV more in the first or 8 meV in the second, and that gain is counted. One that runs out of steps may have up to 50 meV left. The size correction (after Kumagai and Oba) uses a static permittivity of 7.5 to 7.6 by axis.", "The remaining notes are on the crystal's structure and ground state.", "The gap of a halide in r²SCAN is typically 25 to 35% too narrow, by our tests."], "caution": "Some of these results are doubtful; see the notes after them.", "values": {"stable_charges": null, "transition_levels": null}, "structure": {"cell": {"a": 6.4, "c": 4.977}, "sites": [["Cs", "2d", "1/3", "2/3", 0.3023], ["Zr", "1a", 0, 0, 0], ["F", "6i", 0.1521, 0.8479, 0.7771]], "relaxed_in": "r²SCAN", "starting_structure": "a measured one from the Crystallography Open Database"}, "ground_state": {"method": "r²SCAN", "program": "our DFT code", "energy_above_hull_meV_per_atom": 0, "magnetic_order": "none"}, "notes_on_the_results": {"notes": ["VASP then ran HSE06 on two of the defect's structures and on the perfect cell, with the atoms held. Those are the states that were stable in r²SCAN or might become so, and the hybrid hasn't tested any other charge. The valence-band top is the perfect cell's highest level, moved by r²SCAN's step from its k-point to the true top, and the gap of 9.2 eV is HSE06's by our DFT code.", "Its levels in HSE06 aren't settled, since not every run finished soundly.", "Counting from the valence-band top, the study from r²SCAN's energies, in the same gap, has (0/−1) at 3.39 eV. That study's energy at a charge of 0 isn't plain r²SCAN's, whose self-interaction tends to spread a carrier. The trapped hole's energy is taken from its orbital, as calculated in the same structure without that carrier.", "These further numbers aren't settled. HSE06 has only a state at a charge of 0, and so no level.", "The remaining notes are on the crystal's structure and ground state.", "Learned potentials relaxed some other structures of this formula and put them higher, and DFT didn't calculate them, so one may still be lower."]}, "run_times": {"this_property": ["Our DFT code, r²SCAN single point (9 atoms, 60 k-points): 10 s on 4 vCPUs (Intel Xeon).", "Our DFT code, HSE06 single point with band energies (9 atoms, 36 k-points, bands at 2 k-points): 24 s on 16 vCPUs (Intel Xeon).", "Our DFT code, r²SCAN single point with band energies (9 atoms, 150 k-points, bands at 4 k-points): 12 s on 4 vCPUs (Intel Xeon).", "Our DFT code, r²SCAN DFPT Γ-point phonons, permittivity and Born charges with their ground state (9 atoms, 60 k-points, further k-points of its own for the field's response): 15 s on 16 vCPUs (AMD EPYC).", "pydefect, finite-size charge corrections, 15 runs: 2 to 3 s each on 4 vCPUs, summing to 38 s.", "Its runs, timed or not, include those on the perfect crystal, and the semilocal search for the defect's structures."]}}